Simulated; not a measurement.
{"formula": "ZrCuAgIn", "space_group": "F-43m", "property": "optical response and colour of a metal", "method": {"name": "r²SCAN", "program": "dft", "known_error": "In our tests on 21 metals, its reflectance near 633 nm missed the measured one by 4 percentage points in the median, but by 19 to 28 in copper, TiN and AuAl₂, and in an earlier test by 38 in VN."}, "notes": ["The spectrum is that of independent particles, without local fields or spin–orbit coupling. The free electrons' damping isn't calculated, but taken as 0.1 eV. The transitions between bands are smeared by 0.1 eV, and their lifetimes, which would smooth peaks and dips, are left out.", "A reflectance is a flat surface's at normal incidence, and the colour is that of its mirror reflection in daylight. They and ε are means over polarisations. The film is free-standing and has that mean ε, and the sunlight is AM1.5G. The sphere is far smaller than the wavelength, and a value for a range is a mean over photon energy. The dip is the lowest clear local minimum from 390 to 750 nm, and its place is only rough.", "r²SCAN puts the filled d bands of Cu and Ag too high, so any transitions from them begin too low, in a true metal by some tenths of an eV.", "The lowest plasmon is taken as the first energy at which ε₁ rises through zero with an ε₂ under 2, or under 5 if that zero is sharp. The strongest peak of energy loss can lie far higher. Over 8 eV ε₁ often grazes zero, so the plasmon can be many eV wide, and another zero could have counted. Its energy hasn't been tested against measurement."], "structure": {"cell": {"a": 6.587}, "sites": [["Zr", "4a", 0, 0, 0], ["Cu", "4c", 0.25, 0.25, 0.25], ["Ag", "4d", 0.75, 0.75, 0.75], ["In", "4b", 0.5, 0.5, 0.5]], "relaxed_in": "r²SCAN", "starting_structure": "a calculated one from the Open Quantum Materials Database"}, "values": {"unscreened_plasma_energy_of_free_electrons_eV": 5.0, "lowest_plasmon_eV": 13.03, "interband_onset_eV": 0.46, "reflectance_percent": {"450 nm": 44, "550 nm": 39, "633 nm": 48, "650 nm": 50}, "permittivity_at_633_nm": {"ε1": 0.93, "ε2": 15}, "dip_in_reflectance": {"wavelength_nm": 410, "reflectance_percent": 38}, "interband_ε2": {"0.5 eV": 1.5, "0.75 eV": 6.1, "1 eV": 11, "1.25 eV": 15, "1.5 eV": 19, "2 eV": 14, "3 eV": 11, "5 eV": 12}, "colour_CIELAB": {"L*": 71, "a*": 4, "b*": -2, "C*": 5}, "sunlight_absorbed_by_an_opaque_piece_percent": 51, "daylight_through_a_10_nm_film_percent": 34, "absorption_of_a_small_sphere_in_water_um2_per_um3": {"400 to 700 nm": 14, "700 to 1350 nm": 6.7}, "mean_interband_ε2_from_800_to_2500_nm": 11}, "ground_state": {"method": "r²SCAN", "program": "dft", "energy_above_hull_meV_per_atom": 75, "magnetic_order": "none"}, "notes_on_the_results": {"notes": ["The mean ε₁ first rises through zero at 0.98 eV, but with an ε₂ of 14 that is too damped to count as a plasmon. The lowest zero that is sharp, or has little loss, is the plasmon at 13.03 eV.", "Up to 8 eV, the mean ε₂ of the transitions between bands has 5 peaks, of which the lowest in energy and the most prominent are 20 at 1.6 eV, 15 at 2.6 eV, 17 at 3.7 eV and 18 at 4.7 eV. It first reaches 1 at 0.46 eV. A clear window, in which it stays under 1 just above the plasmon, is looked for only where the plasmon lies under 5 eV.", "Between 0.5 and 5 eV, a small sphere of it in water absorbs with its most prominent peak at 4.32 eV, where its cross-section for each volume is 36 μm² per μm³ and ε is 0.46 + 12i. The sphere's plasmon needs ε₁ near −3.5 and a small ε₂."]}, "run_times": {"this_property": ["r²SCAN single point with independent-particle optics (4 atoms, 1,024 k-points, 59 bands, k·p interpolation between the k-points): 23 s on 4 vCPUs (Intel Xeon)."]}}